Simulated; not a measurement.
{"formula": "Ba6ZnCo5Si6O24", "space_group": "P1", "property": "Bader charges", "method": {"name": "r²SCAN+U (U = 2.3 eV on Co), with Bader's analysis of the density", "program": "our DFT code", "known_error": "In our tests on over 100 crystals, our DFT code's and VASP's mean charges of an element differed by 0.01 e in the median, and by about 0.3 e at most, in perchlorates, where our DFT code's match a calculation with all the electrons."}, "notes": ["A Bader charge is not an oxidation state: in a salt it's usually smaller, and in an alloy it also counts how the atoms share the space.", "Our own script averages the atoms' charges, and gives any maximum of the density on a bond between two like atoms of a non-metal or metalloid to those atoms.", "The remaining notes are on the crystal's structure and ground state.", "In our tests on oxides, the gap in r²SCAN with a U missed measured ones by 0.5 eV on average, and was about as often too wide as too narrow.", "r²SCAN+U can choose the wrong magnetic order, or give one to a crystal that really has none."], "caution": "The crystal's structure or ground state is in some doubt; see the notes after the results.", "structure": {"cell": {"a": 8.691, "b": 9.121, "c": 9.127, "alpha": 60.12, "beta": 89.98, "gamma": 90}, "sites": [["Ba", "1a", 0, 0, 0], ["Ba", "1a", 0.005, 0.3318, 0.3386], ["Ba", "1a", 0.0369, 0.6652, 0.6716], ["Ba", "1a", 0.5002, 0.332, 0.3358], ["Ba", "1a", 0.505, -0.0009, 0.0047], ["Ba", "1a", 0.5365, 0.6626, 0.6725], ["Zn", "1a", 0.3146, 0.3355, 0.9891], ["Co", "1a", 0.3155, 0.679, 0.3422], ["Co", "1a", 0.3171, 0.9796, 0.6835], ["Co", "1a", 0.8142, 0.3507, 0.6583], ["Co", "1a", 0.8163, 0.6527, 0.9999], ["Co", "1a", 0.8166, 0.993, 0.3568], ["Si", "1a", 0.2125, 0.0061, 0.3427], ["Si", "1a", 0.2133, 0.651, 0.0124], ["Si", "1a", 0.2144, 0.3363, 0.6595], ["Si", "1a", 0.7142, 0.3235, 1.0017], ["Si", "1a", 0.713, 0.6786, 0.3301], ["Si", "1a", 0.7122, 0.9928, 0.6851], ["O", "1a", 0.0346, 0.3847, 0.6042], ["O", "1a", 0.0348, 0.5921, 0.0194], ["O", "1a", 0.0352, 0.0115, 0.3995], ["O", "1a", 0.2267, 0.8569, 0.9108], ["O", "1a", 0.2235, 0.9058, 0.2366], ["O", "1a", 0.2304, 0.2321, 0.8652], ["O", "1a", 0.2734, 0.2232, 0.5771], ["O", "1a", 0.2699, 0.202, 0.2293], ["O", "1a", 0.272, 0.5695, 0.2074], ["O", "1a", 0.3061, 0.5767, 0.9074], ["O", "1a", 0.3063, 0.5156, 0.5847], ["O", "1a", 0.3095, 0.9017, 0.5184], ["O", "1a", 0.5346, 0.7378, 0.3242], ["O", "1a", 0.535, 0.9341, 0.746], ["O", "1a", 0.5348, 0.3152, 0.9537], ["O", "1a", 0.7248, 0.0979, 0.4792], ["O", "1a", 0.7291, 0.4239, 0.1075], ["O", "1a", 0.7262, 0.4726, 0.43], ["O", "1a", 0.7657, 0.1082, 0.767], ["O", "1a", 0.7752, 0.129, 0.1128], ["O", "1a", 0.7714, 0.7617, 0.1347], ["O", "1a", 0.8075, 0.7499, 0.4364], ["O", "1a", 0.8054, 0.4304, 0.8221], ["O", "1a", 0.8115, 0.8183, 0.7578]], "relaxed_in": "r²SCAN+U (U = 2.3 eV on Co)", "starting_structure": "a calculated one from the Alexandria database"}, "values": {"mean_charges_e": {"Ba": 1.65, "Zn": 1.33, "Co": 1.35, "Si": 3.3, "O": -1.57}, "mean_basin_volumes_Å3": {"Ba": 24.9, "Zn": 11.0, "Co": 11.6, "Si": 2.8, "O": 16.3}}, "ground_state": {"method": "r²SCAN+U", "program": "our DFT code", "energy_above_hull_meV_per_atom": 16, "magnetic_order": "ferrimagnetic", "kind_of_order_is_decided_in_this_method": false}, "notes_on_the_results": {"notes": ["The remaining notes are on the crystal's structure and ground state.", "The magnetic order is undecided, since the lowest states are too close to rank with confidence."]}, "run_times": {"this_property": ["Our DFT code, r²SCAN+U single point with Bader charges (42 atoms, 64 k-points, spin-polarised): 8.0 min on 16 vCPUs (Intel Xeon)."]}}